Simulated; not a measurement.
{"material": "Mo(110) on LiF(110) (rock salt structure)", "family": "metal films on oxides and halides", "design": {"metal": "Mo(110)", "substrate": "LiF(110)"}, "interface": "Mo(110) on LiF(110) (rock salt structure)", "metal_structure": "bcc", "model": "A clean film on a clean face, at 0 K. It is strained to a common cell with at least six of its atoms to a layer, and never to a smaller one or a multiple of that, even where the two lattices match, so it usually meets the face at many different sites. The work of adhesion is the work to part them, or twice the metal's surface energy if that is less. The contact angle follows from it by the Young–Dupré equation.", "method": "r²SCAN+rVV10 with PAW at 450 eV, in the DFT code. The learned potential PET-MAD searched for the face's reconstruction and the film's placing, and DFT relaxed the lowest that it found, with the ceramic's lower half held and the film's outer layers rigid. There is no dipole correction. Each material's crystal and surface energy, and an insulator's band edges, were calculated once beforehand, and aren't among this design's timed runs.", "check_against_measurements": {"summary": "The work of adhesion was compared with published wetting, mostly read at second hand (Harding 1970, Ogino 1973, Li 1992, Gladkikh 2015, and others). Nearly all is of liquid drops, whose works were divided by 0.78, the median ratio of the liquids' measured tensions to the calculated surface energies. On 46 pairs, changes were 0.73 J/m² off, against 0.84 for predicting none, but changes of substrate alone were no better than predicting none, and Fe, Co and Ni on silica came out about 1 J/m² too low. So the least change is supported only for a change of metal. A single contact angle, fitted to all pairs, does better, at 0.60. Pairs that reacted in the laboratory were left out, though some are allowed here, such as Ti on MgO. The angle was not scored, and the height and the barrier are unchecked. Three pairs that were found later, on Y₂O₃ and BaTiO₃, were missed by 0.4 to 0.6 J/m², and leave those figures nearly as they are. Only 16 of the listed crystals were compared, so the rest are unchecked, as are films of Sb, Bi and compounds.", "properties": {"work of adhesion": {"bar": "missed, with an error in a change of 0.73 J/m² where at most 0.45 was allowed, and 73% of signs right where 80% were needed", "least_change_taken_as_resolved": "0.8 J/m²"}}, "failed": {"a work of adhesion's change between two substrates": "an error in a change of 0.68 J/m², against a bar of 0.45 and 0.60 for predicting no change"}}, "work_of_adhesion_J_per_m2": 0.71, "work_to_part_J_per_m2": 0.71, "work_to_part_before_sides_relax_J_per_m2": 0.96, "work_to_part_by_PET_MAD_J_per_m2": 0.58, "given_back_as_sides_relax_J_per_m2": {"film": 0.16, "ceramic": 0.08}, "contact_angle_degrees": 142, "metal_surface_energy_J_per_m2": 3.37, "ceramic_surface_energy_mean_of_both_faces_J_per_m2": 1.05, "first_layer_above_highest_ceramic_atom_angstrom": 2.39, "first_layer_to_nearest_ceramic_atom": {"Mo–F": {"least_angstrom": 2.35, "mean_angstrom": 2.82, "film_atoms": 11, "film_atoms_near_the_least": 6, "near_means_within_angstrom": 0.35}, "Mo–Li": {"least_angstrom": 2.78, "mean_angstrom": 2.95, "film_atoms": 11, "film_atoms_near_the_least": 11, "near_means_within_angstrom": 0.35}}, "in_the_top_angstrom_of_a_cell_of_the_bare_face": "1 F and 1 Li", "area_angstrom2": 78.1, "film_principal_strains": [0.0374, -0.02], "angle_as_laid_between_film_shortest_in_plane_bond_and_face_shortest_repeat_degrees": 32.2, "k_mesh": [3, 3, 1], "electron_barrier_with_HSE06_edges_eV": 5.15, "ceramic_HSE06_gap_on_its_mesh_eV": 11.8, "barrier_range_over_the_middle_atoms_eV": 0.25, "barrier_definition": "The bulk's HSE06 conduction edge, lined up on the electrostatic potential at the slab's middle atoms, less the slab's r²SCAN+rVV10 Fermi level. The range is the span of those atoms' line-ups. That span is between single sites of a thin, relaxed slab, and isn't the mean's error. In 173 test designs the innermost atoms alone moved the mean by at most about 0.25 eV.", "bulk_HSE06_and_r2SCAN_edges_seconds_on_16_CPUs": 9, "structure_relaxed_by_PET_MAD": {"cell_angstrom": [[2.81, 7.946, 0.0], [-8.428, 3.973, 0.0], [0.0, 0.0, 27.067]], "elements": ["F", "F", "F", "F", "F", "F", "F", "Li", "Li", "Li", "Li", "Li", "Li", "Li", "F", "F", "F", "F", "F", "F", "F", "Li", "Li", "Li", "Li", "Li", "Li", "Li", "F", "F", "F", "F", "F", "F", "F", "Li", "Li", "Li", "Li", "Li", "Li", "Li", "F", "F", "F", "F", "F", "F", "F", "Li", "Li", "Li", "Li", "Li", "Li", "Li", "F", "F", "F", "F", "F", "F", "F", "Li", "Li", "Li", "Li", "Li", "Li", "Li", "F", "F", "F", "F", "F", "F", "F", "Li", "Li", "Li", "Li", "Li", "Li", "Li", "Mo", "Mo", "Mo", "Mo", "Mo", "Mo", "Mo", "Mo", "Mo", "Mo", "Mo", "Mo", "Mo", "Mo", "Mo", "Mo", "Mo", "Mo", "Mo", "Mo", "Mo", "Mo", "Mo", "Mo", "Mo", "Mo", "Mo", "Mo", "Mo", "Mo", "Mo", "Mo", "Mo", "Mo", "Mo", "Mo", "Mo", "Mo", "Mo", "Mo", "Mo", "Mo", "Mo", "Mo"], "positions_angstrom": [[-5.622, 5.961, 5.5], [-5.622, 9.934, 5.5], [-2.813, 5.961, 5.5], [-2.813, 9.934, 5.5], [-0.003, 1.988, 5.5], [-0.003, 5.961, 5.5], [-2.813, 1.988, 5.5], [-5.62, 3.967, 5.62], [-5.62, 7.94, 5.62], [-2.81, 3.967, 5.62], [-2.81, 7.94, 5.62], [-5.62, 11.913, 5.62], [-0.001, 3.967, 5.62], [-0.001, 7.94, 5.62], [-4.217, 3.974, 6.854], [-4.217, 7.948, 6.854], [-1.407, 3.974, 6.854], [-1.407, 7.948, 6.854], [-7.026, 3.974, 6.854], [1.402, 3.974, 6.854], [1.402, 7.948, 6.854], [-4.218, 5.958, 6.802], [-4.218, 9.931, 6.802], [-1.409, 5.958, 6.802], [-1.409, 9.931, 6.802], [-7.028, 5.958, 6.802], [1.401, 5.958, 6.802], [-1.409, 1.984, 6.802], [-5.619, 5.96, 8.314], [-5.619, 9.933, 8.314], [-2.81, 5.96, 8.314], [-2.81, 9.933, 8.314], [0.0, 1.987, 8.314], [-0.0, 5.96, 8.314], [-2.81, 1.987, 8.314], [-5.619, 3.973, 8.314], [-5.619, 7.946, 8.314], [-2.81, 3.973, 8.314], [-2.81, 7.946, 8.314], [0.0, 0.0, 8.314], [0.0, 3.973, 8.314], [0.0, 7.946, 8.314], [-4.214, 3.971, 9.681], [-4.214, 7.962, 9.764], [-1.397, 3.96, 9.762], [-1.404, 7.925, 9.755], [-7.027, 3.988, 9.754], [1.415, 3.983, 9.765], [1.402, 7.943, 9.767], [-4.213, 5.971, 9.633], [-4.206, 9.935, 9.64], [-1.413, 5.953, 9.641], [-4.217, 1.968, 9.635], [-7.014, 5.977, 9.641], [1.404, 5.962, 9.656], [-1.412, 1.975, 9.644], [-5.59, 5.998, 11.136], [-5.625, 10.003, 11.207], [-2.82, 5.939, 11.137], [-2.804, 9.927, 11.124], [0.009, 1.996, 11.207], [0.016, 5.908, 11.207], [-2.831, 1.945, 11.145], [-5.592, 3.978, 11.092], [-5.581, 7.996, 11.191], [-2.843, 3.934, 11.096], [-2.815, 7.932, 11.186], [2.801, 7.991, 11.156], [0.03, 3.949, 11.164], [-0.031, 7.906, 11.184], [-4.231, 3.936, 12.368], [-4.156, 8.176, 12.635], [-1.453, 3.919, 12.574], [-1.449, 7.734, 12.58], [-6.94, 4.045, 12.569], [1.514, 3.923, 12.608], [1.328, 8.04, 12.61], [-4.212, 5.823, 12.354], [-4.171, 10.065, 12.407], [-1.444, 5.832, 12.42], [-1.43, 9.945, 12.384], [-6.952, 5.961, 12.411], [1.412, 5.995, 12.459], [-1.454, 2.01, 12.423], [-3.707, 8.726, 14.867], [-1.614, 7.269, 14.841], [0.375, 5.248, 15.095], [-6.04, 7.491, 14.811], [-3.97, 5.56, 15.115], [-1.91, 3.872, 14.802], [0.154, 2.0, 15.138], [-6.229, 4.148, 14.794], [-4.104, 2.466, 15.105], [0.708, 8.46, 14.83], [-5.684, 10.676, 15.096], [-3.53, 10.518, 17.098], [-1.502, 8.714, 17.074], [0.504, 6.902, 17.089], [-5.816, 9.061, 17.091], [-3.806, 7.263, 17.071], [-1.769, 5.46, 17.111], [0.273, 3.65, 17.11], [-6.102, 5.822, 17.103], [-4.058, 4.017, 17.128], [-2.014, 2.203, 17.121], [0.037, 0.392, 17.11], [-3.676, 8.883, 19.344], [-1.633, 7.077, 19.344], [0.411, 5.271, 19.344], [-5.975, 7.438, 19.344], [-3.931, 5.632, 19.344], [-1.888, 3.826, 19.344], [0.155, 2.021, 19.344], [-6.23, 4.188, 19.344], [-4.187, 2.382, 19.344], [0.666, 8.522, 19.344], [-5.719, 10.689, 19.344], [-3.548, 10.509, 21.567], [-1.505, 8.703, 21.567], [0.538, 6.897, 21.567], [-5.847, 9.064, 21.567], [-3.804, 7.258, 21.567], [-1.76, 5.452, 21.567], [0.283, 3.646, 21.567], [-6.102, 5.813, 21.567], [-4.059, 4.007, 21.567], [-2.016, 2.201, 21.567], [0.028, 0.395, 21.567]]}, "structure_relaxed_by_DFT": {"cell_angstrom": [[2.81, 7.946, 0.0], [-8.428, 3.973, 0.0], [0.0, 0.0, 27.067]], "elements": ["F", "F", "F", "F", "F", "F", "F", "Li", "Li", "Li", "Li", "Li", "Li", "Li", "F", "F", "F", "F", "F", "F", "F", "Li", "Li", "Li", "Li", "Li", "Li", "Li", "F", "F", "F", "F", "F", "F", "F", "Li", "Li", "Li", "Li", "Li", "Li", "Li", "F", "F", "F", "F", "F", "F", "F", "Li", "Li", "Li", "Li", "Li", "Li", "Li", "F", "F", "F", "F", "F", "F", "F", "Li", "Li", "Li", "Li", "Li", "Li", "Li", "F", "F", "F", "F", "F", "F", "F", "Li", "Li", "Li", "Li", "Li", "Li", "Li", "Mo", "Mo", "Mo", "Mo", "Mo", "Mo", "Mo", "Mo", "Mo", "Mo", "Mo", "Mo", "Mo", "Mo", "Mo", "Mo", "Mo", "Mo", "Mo", "Mo", "Mo", "Mo", "Mo", "Mo", "Mo", "Mo", "Mo", "Mo", "Mo", "Mo", "Mo", "Mo", "Mo", "Mo", "Mo", "Mo", "Mo", "Mo", "Mo", "Mo", "Mo", "Mo", "Mo", "Mo"], "positions_angstrom": [[-5.622, 5.961, 5.5], [-5.622, 9.934, 5.5], [-2.813, 5.961, 5.5], [-2.813, 9.934, 5.5], [-0.003, 1.988, 5.5], [-0.003, 5.961, 5.5], [-2.813, 1.988, 5.5], [-5.62, 3.967, 5.62], [-5.62, 7.94, 5.62], [-2.81, 3.967, 5.62], [-2.81, 7.94, 5.62], [-5.62, 11.913, 5.62], [-0.001, 3.967, 5.62], [-0.001, 7.94, 5.62], [-4.217, 3.974, 6.854], [-4.217, 7.948, 6.854], [-1.407, 3.974, 6.854], [-1.407, 7.948, 6.854], [-7.026, 3.974, 6.854], [1.402, 3.974, 6.854], [1.402, 7.948, 6.854], [-4.218, 5.958, 6.802], [-4.218, 9.931, 6.802], [-1.409, 5.958, 6.802], [-1.409, 9.931, 6.802], [-7.028, 5.958, 6.802], [1.401, 5.958, 6.802], [-1.409, 1.984, 6.802], [-5.619, 5.96, 8.314], [-5.619, 9.933, 8.314], [-2.81, 5.96, 8.314], [-2.81, 9.933, 8.314], [0.0, 1.987, 8.314], [0.0, 5.96, 8.314], [-2.81, 1.987, 8.314], [-5.619, 3.973, 8.314], [-5.619, 7.946, 8.314], [-2.81, 3.973, 8.314], [-2.81, 7.946, 8.314], [0.0, 0.0, 8.314], [0.0, 3.973, 8.314], [0.0, 7.946, 8.314], [-4.209, 3.973, 9.633], [-4.21, 7.962, 9.723], [-1.396, 3.96, 9.712], [-1.4, 7.927, 9.72], [-7.02, 3.99, 9.71], [1.416, 3.984, 9.711], [1.408, 7.94, 9.713], [-4.207, 5.972, 9.655], [-4.207, 9.939, 9.669], [-1.405, 5.954, 9.671], [-4.214, 1.971, 9.653], [-7.01, 5.982, 9.671], [1.411, 5.961, 9.678], [-1.407, 1.969, 9.669], [-5.58, 6.004, 11.101], [-5.61, 10.008, 11.15], [-2.817, 5.947, 11.092], [-2.789, 9.932, 11.072], [0.017, 1.996, 11.148], [0.02, 5.906, 11.15], [-2.813, 1.934, 11.093], [-5.59, 3.986, 11.068], [-5.543, 8.002, 11.202], [-2.815, 3.933, 11.077], [-2.808, 7.937, 11.208], [2.795, 7.993, 11.185], [0.053, 3.949, 11.183], [-0.028, 7.899, 11.186], [-4.206, 3.927, 12.274], [-4.129, 8.216, 12.588], [-1.472, 3.914, 12.512], [-1.439, 7.72, 12.565], [-6.91, 4.053, 12.51], [1.521, 3.946, 12.513], [1.334, 8.012, 12.529], [-4.202, 5.804, 12.354], [-4.152, 10.09, 12.388], [-1.435, 5.825, 12.395], [-1.404, 9.967, 12.347], [-6.961, 5.981, 12.408], [1.424, 5.976, 12.437], [-1.429, 1.994, 12.412], [-3.765, 8.804, 14.908], [-1.646, 7.159, 14.893], [0.333, 5.274, 15.096], [-6.069, 7.456, 14.892], [-3.998, 5.598, 15.118], [-1.939, 3.845, 14.811], [0.104, 2.022, 15.148], [-6.275, 4.17, 14.813], [-4.216, 2.438, 15.105], [0.659, 8.492, 14.896], [-5.749, 10.684, 15.096], [-3.594, 10.518, 17.148], [-1.551, 8.701, 17.1], [0.464, 6.906, 17.13], [-5.872, 9.059, 17.13], [-3.851, 7.269, 17.101], [-1.809, 5.449, 17.152], [0.222, 3.651, 17.134], [-6.143, 5.818, 17.154], [-4.106, 4.007, 17.129], [-2.072, 2.199, 17.156], [-0.006, 0.392, 17.134], [-3.722, 8.886, 19.359], [-1.679, 7.08, 19.359], [0.364, 5.274, 19.359], [-6.021, 7.441, 19.359], [-3.978, 5.635, 19.359], [-1.934, 3.829, 19.359], [0.109, 2.023, 19.359], [-6.276, 4.19, 19.359], [-4.233, 2.384, 19.359], [0.62, 8.525, 19.359], [-5.766, 10.692, 19.359], [-3.594, 10.511, 21.581], [-1.551, 8.705, 21.581], [0.492, 6.899, 21.581], [-5.893, 9.066, 21.581], [-3.85, 7.26, 21.581], [-1.807, 5.454, 21.581], [0.237, 3.648, 21.581], [-6.149, 5.816, 21.581], [-4.105, 4.01, 21.581], [-2.062, 2.204, 21.581], [-0.019, 0.398, 21.581]]}, "run_times": ["search of a film's placings with PET-MAD (128 atoms): 62 s on 16 vCPUs (AMD EPYC).", "r²SCAN+rVV10 relaxation of a slab, 5 runs (44 to 128 atoms): 20 to 361 s each on 16 vCPUs (AMD EPYC).", "r²SCAN+rVV10 levels of a slab (128 atoms): 57 s on 16 vCPUs (AMD EPYC)."]}